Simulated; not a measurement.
{"material": "amorphous SiO₂/largely crystalline HfO₂ with an oxide layer of 50% Y and 50% Zr", "family": "dipole layers between amorphous silica and largely crystalline hafnia", "design": {"dopant": "Y", "codopant": "Zr", "share": 50}, "added_cations_1e14_per_cm2": {"Y": 3.63, "Zr": 3.63}, "method": "Learned potentials made this structure. NEP89 quenched the two films, and PET-MAD relaxed them, and then, with every mass set to 25 u, melted the middle of the stack at 5000 K, held it at 3200 K for 4.5 ps, cooled it to 1400 K in 9 ps and then to 100 K, and relaxed it. r²SCAN at 500 eV (PAW, Γ point, dipole correction) then relaxed it for up to 12 steps, towards 0.12 eV/Å. Atoms tagged 0 stayed where the potentials put them, and those tagged 2 moved as one body. The undoped stacks' and crystalline oxides' values were calculated beforehand in the DFT code, with the same PAW files. A threshold shift is the vacuum step of a blank, which is the same stack with a layer of HfO₂, less this stack's.", "check_against_measurements": "This method missed its check: for six elements, differences between mean shifts were 0.32 V off, where 0.25 was allowed and predicting no change gives 0.44. That supports a large change's direction, and not its size. The other quantities are unchecked. Measured with Y alone, in other stacks: −0.14 V for 0.1 nm of its oxide, and −0.22 V for 0.7 nm (Zheng et al., IEEE Transactions on Electron Devices, 2022). No measured shift was compared for Zr.", "limits": "There is no silicon channel, gate metal or fixed charge, and the layer was put at the interface by hand. The potentials have no explicit long-range electrostatics. PET-MAD's energies favour large dipoles more than r²SCAN's do, so it probably exaggerates differences between layers. The slab's free faces can set its gap. The melt's height is fixed by an assumed volume for each oxide, which the added thickness mostly repeats.", "note": "This is one small glass. Its step scatters from glass to glass by 0.6 to 1.2 V, depending on the layer, so only the mean of many is a prediction. A state's shares are as the DFT code divides it among the atoms, and another division would give other shares.", "zero_of_the_shifts": "The blank only adds HfO₂ to HfO₂, which should shift nothing, yet its vacuum step lies 0.26 ± 0.05 V from that of the stack with no layer, for an unknown cause. So the zero of these shifts is unsure by about that much, and those from the blank were mostly more negative than the measured ones.", "threshold_shift_of_all_cells_V": {"mean": -0.286, "standard_error": 0.068, "cells": 128, "mean_from_the_stack_with_no_layer": -0.021}, "r2SCAN": {"vacuum_step_hafnia_less_silica_eV": -1.183, "slab_gap_eV": 4.163, "highest_filled_state_shares": {"O": 0.95, "Si": 0.0, "Hf": 0.05, "Y": 0.0, "Zr": 0.0}, "lowest_empty_state_shares": {"O": 0.47, "Si": 0.01, "Hf": 0.18, "Y": 0.12, "Zr": 0.22}, "threshold_shift_V": -0.744, "largest_force_left_eV_per_angstrom": 0.115, "dopants": {"Y": {"effective_coordination_number": 4.81, "oxygen_bond_angstrom": 2.237, "share_of_its_oxygens_on_Si": 0.37, "share_of_its_oxygens_on_Hf": 0.58}, "Zr": {"effective_coordination_number": 5.01, "oxygen_bond_angstrom": 2.047, "share_of_its_oxygens_on_Si": 0.4, "share_of_its_oxygens_on_Hf": 0.5}}, "Si_O_Si_bridges": 42, "oxygens_on_one_Si": 12, "O_O_bonds": 0}, "structure_from_the_learned_potentials": {"cell_angstrom": [10.5, 10.5, 29.0], "elements": "O O O O Si O O Si Si Si O O Si O O O O Si Si O O O O O Si Si O Si O O O O O Si Si Si O Si Si Si Si O O O O O O Si O O O O O O O O O O Si Si Si O O Si O O Si O O O Si O O O O O Hf O O Hf O O O O Hf O O O O O O O Hf O Hf O Hf O O Hf O O Hf Hf Hf Hf O Hf Hf O O Hf O O Hf O O O O O O Hf Hf O Hf O O O O O Hf Hf Hf O O Hf O Hf O O Hf O O O Y O O O O O Zr O O O O Y Y O O Zr Zr Y O Zr O O", "tags": "1011010000011000100100010110010101111111100011011001010111101110100100012111122221221221111122111222111211122112121221212111211212122222122112221111111111111111111111", "positions_angstrom": [[1.71, 6.862, 10.661], [8.428, 9.501, 7.276], [1.173, 2.648, 9.505], [0.484, 2.645, 14.805], [6.46, 1.243, 5.8], [8.109, 9.001, 12.185], [7.334, 5.438, 5.517], [0.918, 10.482, 6.314], [5.293, 10.36, 8.044], [8.407, 6.592, 5.975], [3.147, 2.494, 5.883], [0.284, 5.493, 15.83], [7.096, 8.148, 11.194], [2.041, 4.934, 5.853], [6.105, 4.55, 7.766], [6.341, 0.931, 7.392], [4.871, 10.346, 9.583], [0.314, 2.493, 8.126], [7.405, 8.448, 7.972], [1.514, 9.72, 10.24], [0.814, 1.424, 7.036], [8.409, 8.034, 5.144], [5.873, 8.886, 7.583], [4.726, 5.357, 9.881], [0.693, 5.272, 6.721], [4.967, 10.289, 11.168], [5.595, 1.205, 11.689], [3.574, 0.929, 5.928], [9.287, 2.164, 8.52], [5.178, 2.744, 9.573], [3.861, 0.274, 7.404], [3.536, 10.271, 11.96], [2.281, 0.068, 5.416], [0.393, 9.315, 9.078], [2.038, 6.979, 12.234], [1.597, 6.05, 15.05], [7.177, 3.399, 11.168], [0.665, 6.444, 9.475], [8.878, 1.126, 9.698], [7.951, 9.579, 13.694], [1.942, 9.936, 11.794], [7.872, 6.982, 7.467], [10.147, 10.115, 5.365], [5.003, 0.852, 5.13], [5.672, 8.904, 11.554], [10.314, 7.816, 9.357], [0.218, 3.897, 7.385], [6.356, 2.194, 10.587], [1.15, 0.428, 12.762], [9.927, 5.966, 5.95], [1.153, 6.205, 7.948], [7.049, 6.623, 11.632], [7.592, 0.254, 5.139], [1.768, 8.525, 12.656], [3.555, 4.084, 7.893], [7.271, 1.098, 9.778], [2.601, 4.305, 10.963], [4.895, 8.709, 15.435], [1.072, 3.803, 10.668], [6.264, 4.364, 6.135], [3.94, 5.155, 11.26], [9.649, 10.267, 9.336], [0.133, 5.027, 10.068], [4.898, 4.13, 8.807], [9.363, 1.447, 11.181], [6.743, 2.852, 5.685], [3.355, 4.049, 6.268], [0.542, 3.341, 12.087], [0.94, 9.397, 7.518], [4.732, 4.597, 5.579], [8.635, 9.6, 5.667], [7.437, 8.431, 9.613], [4.624, 9.559, 22.055], [5.977, 7.508, 19.955], [5.491, 9.335, 18.175], [3.868, 6.674, 17.704], [7.591, 6.232, 19.723], [7.393, 0.813, 23.815], [2.095, 9.557, 21.849], [0.853, 2.559, 23.437], [7.392, 7.815, 23.826], [6.008, 5.176, 18.974], [7.392, 4.308, 23.821], [4.949, 4.313, 23.863], [4.612, 0.196, 14.638], [4.949, 7.807, 23.866], [4.628, 2.561, 22.05], [3.232, 7.908, 20.192], [2.722, 10.23, 15.316], [8.969, 2.215, 18.411], [3.45, 4.391, 20.152], [6.108, 2.479, 18.237], [6.098, 2.56, 23.444], [9.871, 9.559, 22.058], [3.479, 8.361, 16.753], [4.853, 4.3, 12.307], [7.433, 2.184, 19.753], [4.951, 0.812, 23.866], [7.344, 6.068, 21.866], [6.096, 9.559, 23.447], [9.019, 6.03, 18.234], [8.485, 7.949, 20.239], [9.515, 4.014, 14.978], [0.848, 6.06, 23.44], [9.633, 4.106, 18.394], [7.0, 9.336, 19.748], [8.586, 0.566, 20.233], [3.51, 7.809, 22.334], [6.092, 6.06, 23.447], [8.465, 4.22, 20.112], [5.789, 4.329, 14.908], [8.757, 7.811, 22.348], [1.017, 3.717, 18.499], [7.342, 9.561, 21.862], [4.301, 6.266, 19.573], [4.627, 6.062, 22.047], [10.205, 4.313, 23.868], [0.98, 1.066, 19.46], [2.146, 7.813, 23.813], [2.772, 4.939, 15.189], [9.873, 6.063, 22.054], [2.309, 2.673, 19.626], [4.739, 0.8, 18.39], [6.061, 0.661, 19.957], [3.513, 4.311, 22.332], [3.428, 0.866, 20.16], [3.012, 9.892, 17.971], [2.099, 2.562, 21.849], [0.374, 9.091, 19.024], [2.146, 4.306, 23.806], [2.056, 9.665, 19.754], [3.515, 0.81, 22.332], [8.761, 4.312, 22.346], [10.206, 0.811, 23.866], [9.875, 2.563, 22.054], [0.851, 9.557, 23.439], [8.45, 4.062, 16.648], [8.763, 0.811, 22.344], [2.146, 0.808, 23.803], [5.338, 0.66, 16.364], [9.903, 0.202, 18.41], [2.097, 6.066, 21.853], [10.204, 7.808, 23.87], [7.348, 2.565, 21.86], [7.166, 4.809, 12.747], [8.573, 5.694, 14.371], [3.584, 6.448, 12.218], [8.019, 9.837, 17.945], [7.042, 7.253, 16.997], [2.096, 7.524, 15.519], [4.089, 3.933, 14.13], [6.564, 10.359, 14.086], [3.728, 2.066, 14.55], [10.13, 8.205, 16.19], [0.298, 0.442, 16.628], [1.962, 1.738, 16.184], [6.248, 4.26, 17.056], [9.274, 10.495, 13.961], [3.301, 2.251, 17.893], [10.055, 1.783, 12.935], [8.856, 6.831, 16.126], [0.645, 9.487, 14.89], [1.256, 6.17, 13.417], [6.701, 9.159, 16.461], [7.909, 8.422, 14.86], [8.532, 3.052, 13.597]]}, "structure_after_r2SCAN": {"cell_angstrom": [10.5, 10.5, 29.0], "elements": "O O O O Si O O Si Si Si O O Si O O O O Si Si O O O O O Si Si O Si O O O O O Si Si Si O Si Si Si Si O O O O O O Si O O O O O O O O O O Si Si Si O O Si O O Si O O O Si O O O O O Hf O O Hf O O O O Hf O O O O O O O Hf O Hf O Hf O O Hf O O Hf Hf Hf Hf O Hf Hf O O Hf O O Hf O O O O O O Hf Hf O Hf O O O O O Hf Hf Hf O O Hf O Hf O O Hf O O O Y O O O O O Zr O O O O Y Y O O Zr Zr Y O Zr O O", "tags": "1011010000011000100100010110010101111111100011011001010111101110100100012111122221221221111122111222111211122112121221212111211212122222122112221111111111111111111111", "positions_angstrom": [[1.848, 6.853, 10.611], [8.428, 9.501, 7.276], [1.198, 2.66, 9.489], [0.674, 2.628, 14.744], [6.46, 1.243, 5.8], [8.301, 8.955, 12.088], [7.334, 5.438, 5.517], [0.918, 10.482, 6.314], [5.293, 10.36, 8.044], [8.407, 6.592, 5.975], [3.147, 2.494, 5.883], [0.503, 5.484, 15.786], [7.204, 8.14, 11.168], [2.041, 4.934, 5.853], [6.105, 4.55, 7.766], [6.341, 0.931, 7.392], [4.914, 10.347, 9.584], [0.314, 2.493, 8.126], [7.405, 8.448, 7.972], [1.603, 9.737, 10.187], [0.814, 1.424, 7.036], [8.409, 8.034, 5.144], [5.873, 8.886, 7.583], [4.759, 5.393, 9.833], [0.693, 5.272, 6.721], [5.077, 10.29, 11.155], [5.659, 1.221, 11.691], [3.574, 0.929, 5.928], [9.287, 2.164, 8.52], [5.207, 2.758, 9.59], [3.861, 0.274, 7.404], [3.647, 10.23, 11.921], [2.281, 0.068, 5.416], [0.433, 9.321, 9.083], [2.156, 6.977, 12.189], [1.804, 6.042, 14.992], [7.291, 3.386, 11.12], [0.732, 6.456, 9.486], [8.909, 1.119, 9.7], [8.172, 9.539, 13.594], [2.058, 9.934, 11.73], [7.872, 6.982, 7.467], [10.147, 10.115, 5.365], [5.003, 0.852, 5.13], [5.814, 8.935, 11.572], [10.374, 7.822, 9.411], [0.218, 3.897, 7.385], [6.413, 2.207, 10.574], [1.311, 0.457, 12.688], [9.927, 5.966, 5.95], [1.153, 6.205, 7.948], [7.132, 6.617, 11.592], [7.592, 0.254, 5.139], [1.86, 8.522, 12.588], [3.555, 4.084, 7.893], [7.301, 1.076, 9.78], [2.686, 4.294, 10.942], [5.186, 8.729, 15.337], [1.146, 3.811, 10.657], [6.264, 4.364, 6.135], [4.024, 5.154, 11.229], [9.688, 10.266, 9.335], [0.202, 5.051, 10.099], [4.898, 4.13, 8.807], [9.418, 1.446, 11.172], [6.743, 2.852, 5.685], [3.355, 4.049, 6.268], [0.616, 3.361, 12.079], [0.94, 9.397, 7.518], [4.732, 4.597, 5.579], [8.635, 9.6, 5.667], [7.484, 8.44, 9.591], [5.006, 9.653, 21.873], [6.324, 7.592, 19.81], [5.818, 9.412, 18.072], [4.216, 6.714, 17.535], [7.947, 6.329, 19.539], [7.775, 0.907, 23.633], [2.478, 9.651, 21.667], [1.235, 2.653, 23.255], [7.775, 7.909, 23.645], [6.351, 5.242, 18.863], [7.775, 4.402, 23.639], [5.332, 4.407, 23.682], [4.881, 0.199, 14.517], [5.332, 7.901, 23.684], [5.011, 2.655, 21.868], [3.602, 8.008, 20.007], [2.999, 10.195, 15.177], [9.332, 2.304, 18.204], [3.817, 4.467, 19.978], [6.453, 2.562, 18.066], [6.48, 2.654, 23.262], [10.254, 9.653, 21.876], [3.744, 8.397, 16.603], [4.97, 4.278, 12.217], [7.807, 2.282, 19.561], [5.333, 0.906, 23.684], [7.726, 6.162, 21.684], [6.479, 9.653, 23.265], [9.387, 6.119, 18.082], [8.835, 8.048, 20.052], [9.725, 4.026, 14.858], [1.23, 6.154, 23.258], [9.99, 4.202, 18.205], [7.33, 9.414, 19.606], [8.964, 0.671, 20.057], [3.892, 7.904, 22.153], [6.475, 6.154, 23.265], [8.848, 4.307, 19.925], [6.003, 4.374, 14.768], [9.139, 7.905, 22.166], [1.366, 3.795, 18.36], [7.725, 9.655, 21.68], [4.652, 6.355, 19.413], [5.009, 6.156, 21.865], [10.588, 4.407, 23.686], [1.349, 1.14, 19.264], [2.528, 7.907, 23.631], [2.956, 4.911, 15.12], [10.255, 6.157, 21.872], [2.675, 2.766, 19.45], [5.099, 0.89, 18.236], [6.439, 0.767, 19.792], [3.895, 4.405, 22.15], [3.803, 0.957, 19.984], [3.355, 9.974, 17.796], [2.482, 2.656, 21.667], [0.738, 9.147, 18.883], [2.529, 4.401, 23.624], [2.42, 9.753, 19.582], [3.897, 0.904, 22.15], [9.143, 4.406, 22.165], [10.588, 0.905, 23.684], [10.258, 2.657, 21.872], [1.234, 9.651, 23.257], [8.664, 4.203, 16.525], [9.146, 0.905, 22.162], [2.528, 0.902, 23.621], [5.662, 0.672, 16.216], [10.239, 0.247, 18.291], [2.479, 6.16, 21.671], [10.586, 7.902, 23.689], [7.731, 2.66, 21.678], [7.335, 4.807, 12.696], [8.836, 5.706, 14.203], [3.701, 6.448, 12.192], [8.348, 9.909, 17.798], [7.322, 7.292, 16.953], [2.348, 7.507, 15.425], [4.282, 3.93, 14.058], [6.819, 10.368, 13.954], [3.966, 2.058, 14.48], [10.367, 8.185, 16.047], [0.592, 0.419, 16.486], [2.235, 1.73, 16.079], [6.477, 4.365, 16.923], [9.494, 10.441, 13.876], [3.65, 2.326, 17.71], [10.182, 1.75, 12.904], [9.09, 6.825, 15.998], [0.893, 9.482, 14.793], [1.392, 6.161, 13.376], [6.991, 9.204, 16.374], [8.115, 8.382, 14.747], [8.663, 3.004, 13.589]]}, "run_times": ["melt and quench of 2 cells with the learned potential PET-MAD, 64 runs (166 atoms): 2,063 to 6,118 s each on 4 vCPUs (AMD EPYC, Intel Xeon).", "r²SCAN relaxation, 128 runs (166 atoms): 125 to 1,102 s each on 16 vCPUs (AMD EPYC, Intel Xeon).", "HSE06 single point, 4 runs (166 atoms): 423 to 1,475 s each on 16 vCPUs (AMD EPYC, Intel Xeon)."]}